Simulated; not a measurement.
{"formula": "Fe2Pd2Au", "space_group": "C2/m", "property": "Bader charges", "method": {"name": "r²SCAN, with Bader's analysis of the density", "program": "our DFT code", "known_error": "In our tests on over 100 crystals, our DFT code's and VASP's mean charges of an element differed by 0.01 e in the median, and by about 0.3 e at most, in perchlorates, where our DFT code's match a calculation with all the electrons."}, "notes": ["A Bader charge is not an oxidation state: in a salt it's usually smaller, and in an alloy it also counts how the atoms share the space.", "Our own script averages the atoms' charges, and gives any maximum of the density on a bond between two like atoms of a non-metal or metalloid to those atoms.", "Electrons between the atoms, as in an electride, count as an atom's unless the density has a maximum there.", "The values leave out spin–orbit coupling.", "The remaining notes are on the crystal's structure and ground state.", "r²SCAN puts the magnetic metals Cr, Fe and Co too low in energy beside many of their compounds, so one that has been made can seem unstable, most of all where that element is among its competing phases.", "r²SCAN can give a metal moments that are too large, or that the real one lacks, and can choose the wrong order."], "structure": {"cell": {"a": 8.241, "b": 4.052, "c": 5.682, "beta": 129.81}, "sites": [["Fe", "4i", 0.4177, 0, 0.2279], ["Pd", "4i", 0.2073, 0, 0.6304], ["Au", "2a", 0, 0, 0]], "relaxed_in": "r²SCAN", "starting_structure": "a calculated one from the Alexandria database"}, "values": {"mean_charges_e": {"Fe": 0.7, "Pd": -0.4, "Au": -0.61}, "mean_basin_volumes_Å3": {"Fe": 10.9, "Pd": 16.2, "Au": 18.7}}, "ground_state": {"method": "r²SCAN", "program": "our DFT code", "energy_above_hull_meV_per_atom": 43, "magnetic_order": "ferromagnetic"}, "run_times": {"this_property": ["Our DFT code, r²SCAN single point with Bader charges (5 atoms, 1,215 k-points, spin-polarised): 36 s on 16 vCPUs (AMD EPYC)."]}}